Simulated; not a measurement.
{"material": "amorphous SiO₂/largely crystalline HfO₂ with an oxide layer of 50% Dy and 50% Ti", "family": "dipole layers between amorphous silica and largely crystalline hafnia", "design": {"dopant": "Dy", "codopant": "Ti", "share": 50}, "added_cations_1e14_per_cm2": {"Dy": 3.63, "Ti": 3.63}, "method": "Learned potentials made this structure. NEP89 quenched the two films, and PET-MAD relaxed them, and then, with every mass set to 25 u, melted the middle of the stack at 5000 K, held it at 3200 K for 4.5 ps, cooled it to 1400 K in 9 ps and then to 100 K, and relaxed it. r²SCAN in our DFT code at 500 eV (PAW, Γ point, dipole correction) then relaxed it for up to 12 steps, towards 0.12 eV/Å. Atoms tagged 0 stayed where the potentials put them, and those tagged 2 moved as one body. The undoped stacks' and crystalline oxides' values were calculated beforehand in our DFT code, with the same PAW files. A threshold shift is the vacuum step of a blank, which is the same stack with a layer of HfO₂, less this stack's. The learned potential is poor for open 4f shells, so it melted Y in place of Dy, and only the DFT relaxation tells the two apart. There Dy is trivalent, with its 4f electrons held in the core, so their levels are left out of the gap.", "check_against_measurements": "This method missed its check: for six elements, differences between mean shifts were 0.32 V off, where 0.25 was allowed and predicting no change gives 0.44. That supports a large change's direction, and not its size. The other quantities are unchecked. Measured with Dy alone, in other stacks: about −0.25 V from a 1 nm cap, of which an unknown share reached the interface (Van Elshocht et al., Journal of Vacuum Science and Technology B 27, 209, 2009). Measured with Ti alone, in other stacks: about +0.25 V for 1 nm of its oxide (Maeng et al., Applied Physics Letters 96, 082905, 2010).", "limits": "There is no silicon channel, gate metal or fixed charge, and the layer was put at the interface by hand. The potentials have no explicit long-range electrostatics. PET-MAD's energies favour large dipoles more than r²SCAN's do, so it probably exaggerates differences between layers. The slab's free faces can set its gap. The melt's height is fixed by an assumed volume for each oxide, which the added thickness mostly repeats.", "note": "This is one small glass. Its step scatters from glass to glass by 0.6 to 1.2 V, depending on the layer, so only the mean of many is a prediction. A state's shares are as our DFT code divides it among the atoms, and another division would give other shares.", "caution": "Some of these results are doubtful; see the notes after them.", "zero_of_the_shifts": "The blank only adds HfO₂ to HfO₂, which should shift nothing, yet its vacuum step lies 0.26 ± 0.05 V from that of the stack with no layer, for an unknown cause. So the zero of these shifts is unsure by about that much, and those from the blank were mostly more negative than the measured ones. This layer's mean shift is negative from the blank and positive from the stack with no layer, so the calculation doesn't show which way it moves a threshold.", "threshold_shift_of_all_cells_V": {"mean": -0.219, "standard_error": 0.068, "cells": 127, "mean_from_the_stack_with_no_layer": 0.053}, "r2SCAN": {"vacuum_step_hafnia_less_silica_eV": -0.335, "slab_gap_eV": 3.211, "highest_filled_state_shares": {"Si": 0.0, "O": 0.95, "Hf": 0.05, "Dy": 0.0, "Ti": 0.0}, "lowest_empty_state_shares": {"Si": 0.01, "O": 0.21, "Hf": 0.02, "Dy": 0.0, "Ti": 0.77}, "threshold_shift_V": -1.807, "largest_force_left_eV_per_angstrom": 0.11, "dopants": {"Dy": {"effective_coordination_number": 5.05, "oxygen_bond_angstrom": 2.243, "share_of_its_oxygens_on_Si": 0.32, "share_of_its_oxygens_on_Hf": 0.74}, "Ti": {"effective_coordination_number": 4.37, "oxygen_bond_angstrom": 1.869, "share_of_its_oxygens_on_Si": 0.41, "share_of_its_oxygens_on_Hf": 0.59}}, "Si_O_Si_bridges": 42, "oxygens_on_one_Si": 12, "O_O_bonds": 0}, "structure_from_the_learned_potentials": {"cell_angstrom": [10.5, 10.5, 29.0], "elements": "Si Si O O O Si O Si Si O O Si O O Si O O O O O O Si O O Si Si Si Si O O O Si O O O O Si O Si O O O O O Si O O O Si O O Si O Si O O Si O O O Si O Si O O O O O Si O Si O Hf O Hf O O O O O O O O O Hf Hf Hf Hf O O O O O O O Hf Hf Hf O O O O O Hf Hf O O O O Hf O Hf O O O Hf O Hf Hf O Hf O O Hf O O O O Hf Hf Hf O Hf O O O O O Hf O Hf O O O Dy Dy O O Dy O O O O Ti O O O O Ti O O Ti O Ti O Dy", "tags": "1101001110111000010010110100001001100010000000110111110001011111001110111111111111212121212221121122212222212222121221221212122121211121211112221111111111111111111111", "positions_angstrom": [[9.781, 8.644, 12.792], [5.649, 7.471, 9.449], [6.332, 1.3, 5.172], [3.012, 2.026, 9.818], [5.314, 8.679, 8.379], [4.929, 1.329, 6.026], [2.788, 0.681, 12.075], [8.369, 4.022, 10.596], [2.24, 3.353, 16.1], [9.841, 3.925, 6.899], [7.969, 2.5, 11.122], [6.82, 1.438, 11.599], [1.404, 3.3, 11.327], [1.359, 10.039, 5.419], [8.41, 9.022, 7.366], [3.289, 8.158, 5.599], [5.456, 6.79, 6.395], [5.229, 1.813, 11.379], [3.045, 9.826, 7.612], [9.927, 9.384, 6.937], [4.416, 6.556, 9.99], [8.284, 3.799, 7.361], [0.76, 0.806, 10.508], [5.126, 1.756, 15.411], [10.483, 0.13, 6.064], [0.557, 5.992, 13.585], [7.74, 1.018, 5.946], [6.879, 6.454, 7.09], [4.402, 2.863, 6.106], [0.426, 1.409, 6.934], [8.675, 7.037, 16.462], [3.821, 6.833, 6.378], [3.861, 0.31, 5.335], [5.72, 5.896, 13.22], [7.074, 0.154, 10.653], [8.003, 7.577, 6.761], [0.567, 2.962, 7.325], [3.082, 6.84, 7.856], [1.424, 2.242, 10.093], [7.867, 2.301, 6.933], [8.279, 9.181, 8.958], [9.19, 0.723, 5.193], [6.716, 6.516, 8.709], [3.444, 5.372, 5.751], [4.472, 10.071, 8.385], [1.948, 3.514, 6.751], [7.0, 0.864, 13.115], [4.26, 10.316, 9.968], [2.856, 9.693, 5.981], [1.414, 5.792, 12.201], [7.526, 4.856, 11.723], [3.325, 5.765, 9.033], [6.48, 8.146, 10.716], [6.896, 4.831, 13.281], [8.104, 3.951, 8.952], [0.556, 2.949, 8.943], [3.469, 4.04, 6.701], [3.372, 4.37, 15.524], [7.447, 10.14, 6.728], [0.248, 1.346, 12.973], [3.856, 1.096, 10.877], [9.355, 4.637, 18.099], [0.986, 4.835, 10.983], [9.873, 4.695, 10.709], [3.98, 4.497, 8.206], [5.157, 0.792, 7.559], [1.938, 5.371, 9.753], [9.048, 9.302, 14.024], [1.156, 0.413, 12.044], [7.414, 4.981, 6.665], [7.736, 9.23, 10.44], [8.903, 8.85, 11.452], [7.64, 7.766, 19.48], [2.582, 8.41, 20.238], [8.412, 9.051, 15.886], [3.075, 0.373, 18.647], [8.785, 2.33, 14.857], [5.793, 3.371, 20.13], [9.535, 3.145, 20.175], [1.533, 8.252, 17.655], [6.537, 8.443, 15.002], [7.024, 5.827, 19.2], [2.433, 9.78, 23.819], [1.306, 4.28, 17.033], [2.431, 3.096, 22.294], [5.472, 7.73, 16.537], [5.93, 8.345, 22.3], [4.178, 9.205, 19.275], [4.181, 6.942, 21.814], [4.296, 7.316, 18.306], [9.432, 9.776, 23.824], [7.68, 9.464, 22.007], [2.43, 1.72, 23.766], [10.066, 9.921, 16.54], [3.759, 7.553, 15.658], [4.183, 0.431, 23.391], [0.859, 7.76, 19.496], [9.613, 0.982, 19.711], [2.431, 6.97, 23.769], [0.681, 9.464, 22.004], [0.684, 6.943, 21.813], [1.363, 6.686, 14.79], [0.681, 4.214, 22.001], [5.931, 3.097, 22.294], [7.682, 0.43, 23.392], [2.429, 4.529, 23.82], [7.679, 6.944, 21.813], [8.206, 10.001, 19.448], [4.18, 1.693, 21.81], [7.682, 5.68, 23.393], [0.684, 1.692, 21.808], [9.431, 3.096, 22.294], [0.386, 1.775, 18.328], [5.932, 4.525, 23.823], [5.823, 8.164, 20.211], [4.181, 5.68, 23.395], [7.682, 1.692, 21.809], [5.084, 3.74, 16.618], [0.682, 5.68, 23.392], [9.432, 6.967, 23.767], [6.804, 0.299, 18.204], [4.182, 4.214, 22.006], [2.452, 3.096, 20.053], [9.431, 8.346, 22.298], [2.602, 10.398, 15.916], [4.184, 9.466, 22.003], [9.431, 1.716, 23.762], [0.372, 9.908, 19.339], [2.432, 8.346, 22.297], [4.177, 2.052, 19.567], [0.682, 0.431, 23.39], [7.356, 0.383, 16.151], [1.153, 10.412, 17.554], [0.791, 9.363, 12.534], [5.931, 9.774, 23.828], [6.466, 3.368, 13.88], [9.432, 4.527, 23.821], [1.362, 5.843, 19.079], [7.792, 3.815, 19.022], [5.397, 0.284, 19.762], [0.641, 3.91, 18.932], [5.932, 1.714, 23.761], [7.682, 4.214, 22.004], [5.928, 6.965, 23.769], [2.429, 8.684, 14.403], [4.884, 5.712, 19.845], [5.353, 1.932, 17.865], [6.047, 5.8, 16.292], [2.47, 6.275, 16.957], [7.119, 3.767, 17.064], [4.962, 9.757, 17.309], [3.102, 2.374, 17.065], [4.215, 4.571, 18.152], [10.368, 2.692, 14.143], [8.052, 1.824, 18.645], [9.473, 7.768, 20.155], [7.12, 8.613, 17.702], [10.487, 4.5, 13.88], [4.069, 0.784, 16.599], [1.319, 2.419, 15.187], [7.994, 5.292, 14.444], [7.019, 1.729, 14.714], [3.875, 8.693, 12.993], [7.922, 5.432, 16.233], [9.938, 7.071, 13.062], [5.749, 7.962, 13.027]]}, "structure_after_r2SCAN": {"cell_angstrom": [10.5, 10.5, 29.0], "elements": "Si Si O O O Si O Si Si O O Si O O Si O O O O O O Si O O Si Si Si Si O O O Si O O O O Si O Si O O O O O Si O O O Si O O Si O Si O O Si O O O Si O Si O O O O O Si O Si O Hf O Hf O O O O O O O O O Hf Hf Hf Hf O O O O O O O Hf Hf Hf O O O O O Hf Hf O O O O Hf O Hf O O O Hf O Hf Hf O Hf O O Hf O O O O Hf Hf Hf O Hf O O O O O Hf O Hf O O O Dy Dy O O Dy O O O O Ti O O O O Ti O O Ti O Ti O Dy", "tags": "1101001110111000010010110100001001100010000000110111110001011111001110111111111111212121212221121122212222212222121221221212122121211121211112221111111111111111111111", "positions_angstrom": [[9.854, 8.771, 12.755], [5.671, 7.487, 9.463], [6.332, 1.3, 5.172], [3.033, 2.102, 9.794], [5.314, 8.679, 8.379], [4.929, 1.329, 6.026], [2.829, 0.815, 12.064], [8.4, 4.1, 10.575], [2.341, 3.68, 16.01], [9.841, 3.925, 6.899], [8.002, 2.596, 11.138], [6.853, 1.528, 11.577], [1.428, 3.38, 11.332], [1.359, 10.039, 5.419], [8.41, 9.022, 7.366], [3.289, 8.158, 5.599], [5.456, 6.79, 6.395], [5.266, 1.895, 11.328], [3.045, 9.826, 7.612], [9.927, 9.384, 6.937], [4.438, 6.566, 9.982], [8.284, 3.799, 7.361], [0.78, 0.891, 10.527], [5.233, 2.042, 15.333], [10.483, 0.13, 6.064], [0.665, 6.182, 13.548], [7.74, 1.018, 5.946], [6.879, 6.454, 7.09], [4.402, 2.863, 6.106], [0.426, 1.409, 6.934], [8.775, 7.352, 16.368], [3.821, 6.833, 6.378], [3.861, 0.31, 5.335], [5.761, 6.096, 13.102], [7.102, 0.234, 10.632], [8.003, 7.577, 6.761], [0.567, 2.962, 7.325], [3.082, 6.84, 7.856], [1.452, 2.315, 10.102], [7.867, 2.301, 6.933], [8.279, 9.181, 8.958], [9.19, 0.723, 5.193], [6.716, 6.516, 8.709], [3.444, 5.372, 5.751], [4.472, 10.071, 8.385], [1.948, 3.514, 6.751], [7.038, 0.994, 13.099], [4.262, 10.372, 9.956], [2.856, 9.693, 5.981], [1.474, 5.908, 12.145], [7.565, 5.003, 11.637], [3.348, 5.776, 9.033], [6.496, 8.208, 10.707], [6.958, 5.056, 13.198], [8.104, 3.951, 8.952], [0.556, 2.949, 8.943], [3.469, 4.04, 6.701], [3.472, 4.666, 15.384], [7.447, 10.14, 6.728], [0.342, 1.446, 13.024], [3.888, 1.176, 10.849], [9.462, 4.999, 17.976], [1.014, 4.913, 10.974], [9.909, 4.762, 10.674], [3.98, 4.497, 8.206], [5.157, 0.792, 7.559], [1.949, 5.392, 9.718], [9.189, 9.482, 13.989], [1.206, 0.524, 12.053], [7.414, 4.981, 6.665], [7.745, 9.299, 10.437], [8.916, 8.962, 11.452], [7.763, 8.13, 19.418], [2.694, 8.809, 20.142], [8.516, 9.358, 15.842], [3.19, 0.747, 18.557], [8.865, 2.581, 14.78], [5.899, 3.791, 20.014], [9.657, 3.551, 20.074], [1.663, 8.626, 17.549], [6.633, 8.773, 14.957], [7.118, 6.208, 19.109], [2.563, 10.212, 23.718], [1.43, 4.629, 16.939], [2.56, 3.528, 22.193], [5.599, 8.056, 16.514], [6.06, 8.776, 22.198], [4.295, 9.577, 19.2], [4.311, 7.373, 21.712], [4.403, 7.678, 18.249], [9.562, 10.208, 23.723], [7.81, 9.895, 21.906], [2.56, 2.151, 23.665], [10.142, 10.29, 16.483], [3.899, 7.872, 15.598], [4.313, 0.862, 23.29], [0.982, 8.143, 19.395], [9.73, 1.366, 19.624], [2.561, 7.402, 23.668], [0.811, 9.895, 21.902], [0.814, 7.374, 21.711], [1.49, 6.946, 14.698], [0.811, 4.645, 21.9], [6.061, 3.528, 22.193], [7.812, 0.861, 23.291], [2.558, 4.96, 23.719], [7.809, 7.375, 21.712], [8.338, 10.376, 19.361], [4.31, 2.124, 21.709], [7.811, 6.111, 23.291], [0.813, 2.123, 21.707], [9.561, 3.527, 22.192], [0.502, 2.15, 18.238], [6.062, 4.956, 23.722], [5.945, 8.572, 20.112], [4.31, 6.112, 23.293], [7.812, 2.123, 21.708], [5.179, 4.088, 16.525], [0.812, 6.111, 23.29], [9.561, 7.398, 23.665], [6.924, 0.677, 18.147], [4.311, 4.646, 21.904], [2.582, 3.506, 19.949], [9.561, 8.777, 22.197], [2.724, 10.722, 15.843], [4.314, 9.898, 21.901], [9.561, 2.147, 23.661], [0.488, 10.285, 19.24], [2.562, 8.778, 22.195], [4.295, 2.423, 19.476], [0.812, 0.862, 23.289], [7.454, 0.703, 16.088], [1.253, 10.786, 17.46], [0.864, 9.462, 12.477], [6.06, 10.206, 23.727], [6.556, 3.594, 13.802], [9.562, 4.958, 23.72], [1.483, 6.219, 18.976], [7.916, 4.199, 18.94], [5.512, 0.673, 19.69], [0.756, 4.282, 18.834], [6.062, 2.146, 23.66], [7.812, 4.646, 21.903], [6.058, 7.397, 23.668], [2.532, 8.961, 14.378], [4.989, 6.071, 19.763], [5.47, 2.307, 17.781], [6.152, 6.138, 16.181], [2.61, 6.6, 16.915], [7.212, 4.137, 16.999], [5.087, 10.106, 17.252], [3.247, 2.746, 16.987], [4.301, 5.006, 18.001], [10.466, 2.882, 14.112], [8.162, 2.206, 18.568], [9.604, 8.145, 20.044], [7.25, 8.964, 17.63], [10.598, 4.7, 13.895], [4.174, 1.111, 16.534], [1.394, 2.662, 15.203], [8.061, 5.563, 14.33], [7.086, 1.965, 14.651], [3.955, 8.943, 12.941], [8.023, 5.74, 16.13], [10.007, 7.201, 13.002], [5.814, 8.18, 13.046]]}, "notes_on_the_results": {"known_limit": "Where our DFT code holds a lanthanide's 4f shell in the core, it uses pslibrary's PAW files with an added f projector. That projector was set by agreement with VASP, so a repeat in VASP isn't wholly independent. "}, "run_times": ["melt and quench of 2 cells with the learned potential PET-MAD, 64 runs (166 atoms): 2,446 to 5,198 s each on 4 vCPUs (AMD EPYC, Intel Xeon).", "r²SCAN relaxation in our DFT code, 127 runs (166 atoms): 114 to 1,018 s each on 16 vCPUs (AMD EPYC, Intel Xeon).", "HSE06 single point in our DFT code, 4 runs (166 atoms): 541 to 1,932 s each on 16 vCPUs (AMD EPYC, Intel Xeon)."]}